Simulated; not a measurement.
{"step": "Ge–H + H₂O → Ge–OH + H₂", "site": "a dangling bond on Ge, backed by three Ge", "place": "0.7 Å into the Ge from interface 1, the upper (001) face of Ge under Al₂O₃", "stack": "Al₂O₃ on Ge(001)", "series": ["a molecule that takes the H off one passivated site (at H104, a dangling bond on Ge, backed by three Ge) in a stack of Al₂O₃ on Ge(001), by the molecule", "the step X–H + H₂O → X–OH + H₂ (X is the site's own atom), at the dangling bonds in a stack of Al₂O₃ on Ge(001)"], "model": "The clean cell has 242 atoms and is 11.4 × 11.4 Å in the plane. It repeats 17 Å of Ge and 13 Å of amorphous Al₂O₃, with no vacuum. The cell is a periodic stack of 17 Å of Ge(001), at its own r²SCAN lattice in the plane, and 13 Å of amorphous Al₂O₃, of about 3.1 g/cm³. The channel's two faces have 25 Ge–O and 4 Ge–H bonds, and 2 Ge–Ge between their own atoms. The film has just enough oxygen to close every shell. The learned potentials NEP89 and PET-MAD melted the film and cooled it over about 140 ps, with restraints that kept the faces' chosen bonds, the layers and a small dipole, and kept it from crystallising. It was chosen from several such quenches for a clean gap and a weak field in the channel, in r²SCAN. r²SCAN made and undid 12 defects in it, to let it settle, and relaxed its atoms and its period. A real interface has many local structures, and this is only one model. ", "method": "Plane-wave PAW DFT in our DFT code, with waves that fade out about a cutoff of 510 eV and end at 561, the one k-point (¼, ¼, ¼) and 0.01 eV of Gaussian smearing. A model of springs sketched routes for this step, with its possible partners and the sides from which they meet. A learned potential followed those, and proposed 2 routes. The meta-GGA r²SCAN took a single point at each one's top, and relaxed the ends of each, with all atoms free in a fixed lattice. It ran a climbing-image nudged elastic band of five inner images on 1 of them. The screened hybrid HSE06 then relaxed that route's ends and band again. The values in the double range-separated hybrid HISS are single points on HSE06's structures. The values in r²SCAN+rVV10 and the GGA RPBE are single points on r²SCAN's structures. The periodic images of each stage's fitted dipole are removed by this study's own model of layered dielectrics. Every functional's start, top and end were solved with a search for lower electronic states. This is one step at one site of one model, and another mechanism can be lower. The energies have no vibrations, tunnelling or temperature.", "known_errors": "Against 10 measured activation energies of H₂'s reaction with dangling bonds and of the H's loss, with zero-point terms, HSE06 was 0.35 eV off on average (16% of their size). That missed our marks, but beat predicting no change between like cases. The others' mean misses were: HISS 0.36 eV (17%), r²SCAN 0.39 eV (18%). At the Si and Ge of a channel, its barriers counted from H₂ in the gas were on average 0.33 eV too low (21%), and its energies to free an H atom 0.48 eV too high (18%). Some of the measured barriers count from H₂ dissolved in the oxide, which could move that first error by 0.1 eV (6%) either way. Those are all in Si, SiGe, SiC or SiO₂, and no other material's, passivant's or step's energy was checked. In 162 cases drawn at random, a wider search from another seed found a top over 0.1 eV lower in r²SCAN for 11, by up to 1.05 eV (65% of its barrier). In 124 cases, VASP's r²SCAN barrier on the same structures differed by 0.01 eV on average (0.9%).", "notes": ["In HSE06 and r²SCAN the program warned that an end may lie above its minimum, which would make the barrier from it too low.", "In HSE06 the path from the end has to climb at least 1.60 eV out of a well past the top, which is more than its barrier. So no rate is given that way.", "In HSE06 the path passes a well of at least 1.60 eV, so it is more than one step, and only one of its tops was climbed.", "In HSE06 the path dips at least 1.60 eV under its start on that side of the top, so the barrier from that dip is higher.", "In r²SCAN the path from the end has to climb at least 1.52 eV out of a well past the top, which is more than its barrier. So no rate is given that way.", "In r²SCAN the path passes a well of at least 1.52 eV, so it is more than one step, and only one of its tops was climbed.", "In r²SCAN the path dips at least 1.52 eV under its start on that side of the top, so the barrier from that dip is higher."], "conventions": "The reaction energy is the end's less the start's. Each is this route's own local minimum, with the reactants or the products side by side, and their lowest form can lie well under it. Atoms keep their numbers in the clean stack, but for added ones and the site's own H, which follow those, and z runs across the layers. Each near atom is given in one periodic image, so a bond may cross the cell's edge. An IAO charge is an atom's charge in our DFT code's intrinsic atomic orbitals.", "bonds_in_HSE06": {"broken": ["Ge93–H243", "O244–H246"], "formed": ["Ge93–O244", "Al160–O234", "H243–H246"]}, "barrier_eV": {"HSE06": 1.2, "HISS": 1.33, "r²SCAN": 1.12, "r²SCAN+rVV10": 1.12, "RPBE": 1.1}, "reverse_barrier_eV": {"HSE06": 0.96, "HISS": 1.1, "r²SCAN": 0.96, "r²SCAN+rVV10": 0.97, "RPBE": 0.94}, "reaction_energy_eV": {"HSE06": 0.24, "HISS": 0.23, "r²SCAN": 0.16, "r²SCAN+rVV10": 0.15, "RPBE": 0.16}, "eV over the neutral passivated site alone and H₂O in the gas": {"start": {"HSE06": 0.5, "HISS": 0.47, "r²SCAN": 0.25, "r²SCAN+rVV10": 0.02, "RPBE": 0.99}, "top": {"HSE06": 1.71, "HISS": 1.79, "r²SCAN": 1.37, "r²SCAN+rVV10": 1.14, "RPBE": 2.09}, "end": {"HSE06": 0.75, "HISS": 0.69, "r²SCAN": 0.41, "r²SCAN+rVV10": 0.17, "RPBE": 1.15}}, "agreement_of_the_functionals": {"spread_of_the_barrier": "0.23 eV, or 19% of HSE06's barrier", "all_give_the_reaction_energy_one_sign": true}, "paths": {"HSE06": {"distance_along_it_angstrom": [0.0, 1.95, 4.09, 6.41, 8.3, 10.78, 14.31], "uncorrected_energy_eV": [0.0, -0.87, -1.53, -1.6, -0.37, 1.2, 0.24], "lengths_angstrom": {"Ge93–H243": [1.52, 1.53, 2.93, 3.47, 3.23, 2.35, 4.06], "Ge93–O244": [2.72, 2.75, 2.75, 2.65, 1.84, 1.82, 1.76], "Al160–O234": [2.87, 2.82, 2.79, 2.72, 2.45, 2.04, 2.07], "H243–H246": [2.45, 2.26, 2.91, 2.39, 2.2, 0.88, 0.75], "O244–H246": [0.96, 0.96, 0.97, 2.59, 2.63, 2.3, 3.19]}}, "r²SCAN": {"distance_along_it_angstrom": [0.0, 2.03, 4.15, 6.47, 8.31, 10.71, 14.24], "uncorrected_energy_eV": [0.0, -0.84, -1.44, -1.52, -0.34, 1.12, 0.15], "lengths_angstrom": {"Ge93–H243": [1.52, 1.53, 2.95, 3.4, 3.25, 2.38, 4.0], "Ge93–O244": [2.71, 2.74, 2.76, 2.63, 1.85, 1.84, 1.76], "Al160–O234": [2.88, 2.84, 2.82, 2.73, 2.53, 2.04, 2.08], "H243–H246": [2.47, 2.28, 2.94, 2.33, 2.14, 0.86, 0.75], "O244–H246": [0.96, 0.97, 0.97, 2.6, 2.62, 2.3, 3.16]}}}, "hydrogen's_vibrations_in_r²SCAN": {"moving_atoms_with_all_others_held": ["H243", "H246"], "harmonic_modes_per_cm": {"start": [491, 516, 698, 1059, 2119, 3643], "top": ["499i", 689, 894, 1153, 1200, 2513], "end": [143, 273, 520, 592, 638, 4292]}, "zero_point_energy_to_add_eV": {"barrier": {"H": -0.129, "D": -0.091}, "reverse_barrier": {"H": 0.0, "D": 0.0}, "reaction_energy": {"H": -0.128, "D": -0.091}}}, "electrons_in_HSE06": {"gap of Ge, eV": 0.67, "start": {"iao_charges": {"H243": 0.01, "O244": -0.74, "H245": 0.37, "H246": 0.38, "Ge93": 0.12}}, "top": {"iao_charges": {"H243": 0.22, "O244": -0.79, "H245": 0.36, "H246": -0.16, "Ge93": 0.48}}, "end": {"iao_charges": {"H243": 0.06, "O244": -0.75, "H245": 0.37, "H246": -0.03, "Ge93": 0.5}}}, "ends_in_HSE06": {"start": [{"atom": "H243", "bonds_angstrom": {"Ge93": 1.52}}, {"atom": "O244", "bonds_angstrom": {"H246": 0.961, "H245": 1.019}, "bond_angles_degrees": [102.4]}, {"atom": "H245", "bonds_angstrom": {"O244": 1.019}}, {"atom": "H246", "bonds_angstrom": {"O244": 0.961}}, {"atom": "Ge93", "bonds_angstrom": {"H243": 1.52, "Ge87": 2.41, "Ge82": 2.419, "Ge94": 2.463}, "bond_angles_degrees": [97.7, 102.3, 107.5, 111.3, 117.1, 119.8]}], "end": [{"atom": "H243", "bonds_angstrom": {"H246": 0.749}}, {"atom": "O244", "bonds_angstrom": {"H245": 0.989, "Ge93": 1.756}, "bond_angles_degrees": [107.3]}, {"atom": "H245", "bonds_angstrom": {"O244": 0.989}}, {"atom": "H246", "bonds_angstrom": {"H243": 0.749}}, {"atom": "Ge93", "bonds_angstrom": {"O244": 1.756, "Ge82": 2.407, "Ge87": 2.424, "Ge94": 2.505}, "bond_angles_degrees": [103.9, 107.2, 107.5, 108.1, 110.5, 119.1]}]}, "near_atoms_in_HSE06_angstrom": {"start": {"H246": [-0.73, -2.03, -0.74], "H243": [1.31, -1.05, 0.18], "Ge93": [1.67, -0.72, -1.26], "O189": [0.86, -0.08, 2.0], "O244": [-0.23, -2.65, -1.27], "O131": [1.48, 1.87, 0.21], "Ge82": [-0.2, 0.26, -2.44], "O101": [-1.32, 2.25, 0.5], "H245": [0.4, -3.07, -0.59], "Al153": [2.12, 1.09, 1.79], "O97": [-3.1, 0.58, -0.05], "Ge94": [3.08, 1.25, -0.8], "Al147": [1.08, -1.41, 3.0], "O208": [-0.51, -2.29, 2.77], "Al169": [-0.38, -3.62, 1.61], "Al237": [-3.06, 1.83, 1.42], "O234": [1.1, -3.62, 0.68], "O105": [3.8, 1.04, 0.9], "O146": [-2.41, 1.7, 3.08], "O103": [-1.76, -3.73, 0.62], "Ge87": [2.53, -2.51, -2.62], "Ge74": [-1.72, -1.19, -3.75], "O194": [2.76, -2.05, 2.83], "Ge83": [-3.23, -2.5, -2.26], "Al179": [-1.82, -2.19, 3.98], "O100": [-4.49, -1.77, 0.9], "Ge92": [-2.17, -4.31, -0.95], "Al160": [3.67, -3.24, 1.9], "O107": [4.1, -3.06, 0.22], "O186": [-3.54, -1.97, 3.56], "Ge79": [0.98, -3.97, -3.83], "Al156": [1.64, -5.21, 1.33], "Ge84": [-0.42, -5.43, -2.36], "O98": [2.62, -5.4, -0.49]}, "top, those over 0.1 Å from the start": {"H246": [0.0, 0.0, 0.0], "H243": [0.34, -0.1, 0.81], "Ge93": [1.23, -0.85, -1.24], "O189": [0.99, -0.09, 1.98], "O244": [0.29, -2.22, -0.49], "Ge82": [-0.37, 0.28, -2.6], "H245": [1.0, -2.84, -0.2], "Al153": [2.21, 1.16, 1.86], "Ge94": [2.94, 1.11, -0.73], "Al169": [-0.15, -3.51, 1.54], "O234": [1.6, -3.54, 1.11], "O103": [-1.44, -4.02, 0.55], "Ge74": [-1.84, -1.23, -3.81], "O194": [2.83, -2.03, 2.91], "O100": [-4.53, -1.67, 0.94], "Al160": [3.49, -3.32, 1.86], "O107": [4.18, -3.17, 0.23], "Al156": [1.71, -5.33, 1.46]}, "end, those over 0.1 Å from the start": {"H246": [-1.91, -0.63, 1.39], "H243": [-1.25, -0.33, 1.58], "Ge93": [1.55, -0.74, -1.32], "O189": [0.77, 0.2, 2.41], "O244": [0.94, -1.4, 0.19], "O131": [1.43, 1.77, 0.26], "Ge82": [-0.32, 0.25, -2.48], "H245": [1.4, -2.27, 0.34], "Al153": [2.11, 1.13, 1.89], "O97": [-3.23, 0.68, -0.14], "Ge94": [3.0, 1.21, -0.75], "Al147": [1.09, -1.3, 3.1], "O208": [-0.4, -2.3, 2.81], "Al169": [-0.12, -3.53, 1.58], "O234": [1.57, -3.61, 1.05], "O103": [-1.33, -3.65, 0.38], "O100": [-4.55, -1.65, 0.91], "Al160": [3.45, -3.31, 1.86], "Al156": [1.7, -5.38, 1.43]}}, "run_times": ["r²SCAN relaxation in our DFT code (242 atoms): 102 s on 16 vCPUs (AMD EPYC).", "r²SCAN single point with a search for lower states in our DFT code, 4 runs (242 to 245 atoms): 150 to 364 s each on 16 vCPUs (AMD EPYC, Intel Xeon).", "sketches of the reaction's routes from a model of springs: 5 s on 2 vCPUs (AMD EPYC).", "searches for saddles and their ends with a learned potential, and not DFT (245 atoms): 133 s on one shared H100.", "r²SCAN single point in our DFT code, 2 runs (245 atoms): 72 to 77 s each on 16 vCPUs (Intel Xeon).", "r²SCAN relaxation of a reaction's end in our DFT code, 6 runs (245 atoms): 115 to 2,066 s each on 16 vCPUs (AMD EPYC, Intel Xeon).", "r²SCAN elastic band in our DFT code (245 atoms): 107 s on one H100.", "HSE06 relaxation in our DFT code (242 atoms): 231 s on 32 vCPUs (AMD EPYC).", "HSE06 single point with a search for lower states in our DFT code, 4 runs (242 to 245 atoms): 45 to 51 s each on one H100.", "HSE06 relaxation of a reaction's end in our DFT code, 2 runs (245 atoms): 303 to 776 s each on 32 vCPUs (AMD EPYC, Intel Xeon).", "HSE06 elastic band in our DFT code (245 atoms): 5,260 s on 32 vCPUs (AMD EPYC).", "HISS single point with a search for lower states in our DFT code, 3 runs (245 atoms): 61 to 69 s each on one H100.", "HISS single point with a search for lower states in our DFT code (242 atoms): 83 s on one H200.", "RPBE single point with a search for lower states in our DFT code, 4 runs (242 to 245 atoms): 152 to 525 s each on 16 vCPUs (AMD EPYC, Intel Xeon).", "r²SCAN+rVV10 single point with a search for lower states in our DFT code, 4 runs (242 to 245 atoms): 208 to 533 s each on 16 vCPUs (Intel Xeon).", "r²SCAN displacements of hydrogen in our DFT code, 3 runs (245 atoms): 493 to 1,321 s each on 16 vCPUs (AMD EPYC, Intel Xeon)."]}